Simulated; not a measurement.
{"material": "amorphous B₆₀N₄₀ at 2.316 g/cm³", "nominal_atomic_percent": {"B": 60.0, "N": 40.0}, "how_its_cells_were_made": "Learned potentials (NEPs) cooled 6 melts of about 100 atoms (starting temperature 3800 to 4200 K) at 8.5 to 150 K/ps, at the stated density. Of several coolings of each, the amorphous one of lowest energy was annealed by the learned potential PET-MAD. The amorphous ones were 3 from NEP89. VASP, in r²SCAN+rVV10 without spin, then relaxed each glass's atoms at 0 K. Springs hindered gas molecules from forming while it was hot. The density is an input. So fast a quench leaves far more dangling bonds than a real film has, and the composition may really crystallise or unmix.", "cell": "Number 3 of 3. One cell's values scatter about the glass's.", "atoms_in_the_cell": {"B": 60, "N": 40}, "structure": {"method": "A learned potential's quench, last relaxed in r²SCAN+rVV10 by our DFT code.", "cubic_cell_side_angstrom": 9.534, "positions_angstrom": {"B": [[9.09, 3.04, 2.04], [2.46, 1.31, 5.56], [6.01, 0.48, 0.46], [1.17, 0.95, 3.52], [5.48, 4.22, 9.3], [7.19, 5.56, 5.16], [0.36, 8.03, 7.5], [7.44, 7.88, 7.11], [4.9, 4.51, 5.39], [2.7, 0.1, 4.33], [8.67, 0.49, 7.78], [2.64, 5.26, 5.57], [6.18, 7.7, 4.27], [8.31, 1.14, 0.61], [0.44, 4.65, 5.05], [8.12, 4.21, 5.39], [7.92, 2.9, 4.36], [2.66, 0.12, 9.01], [3.58, 4.75, 3.46], [3.0, 8.42, 6.98], [6.26, 5.53, 7.34], [0.18, 5.07, 3.37], [0.42, 9.17, 2.92], [5.03, 5.84, 9.33], [2.32, 2.6, 8.74], [6.67, 1.93, 4.9], [1.34, 2.42, 4.67], [3.65, 3.12, 1.43], [1.79, 4.05, 1.68], [9.31, 2.88, 5.46], [1.95, 8.04, 1.4], [1.15, 1.92, 0.58], [6.86, 1.56, 6.48], [8.47, 2.03, 7.05], [2.15, 6.85, 3.58], [8.56, 7.18, 3.95], [4.86, 2.2, 8.87], [4.27, 8.06, 0.66], [0.64, 1.11, 5.3], [8.62, 8.21, 0.0], [4.62, 8.04, 4.97], [5.29, 0.07, 3.52], [9.07, 7.29, 1.88], [7.06, 3.21, 7.22], [6.62, 8.25, 1.75], [8.67, 3.79, 6.98], [8.73, 6.1, 8.04], [1.54, 9.17, 5.64], [1.36, 8.23, 4.25], [5.1, 7.56, 7.28], [6.95, 1.86, 2.5], [8.28, 1.43, 5.39], [2.57, 1.84, 3.62], [1.04, 4.63, 7.39], [3.35, 6.03, 1.59], [3.26, 3.66, 7.23], [6.14, 0.44, 7.49], [9.07, 9.33, 5.39], [3.38, 1.25, 7.01], [4.76, 2.63, 3.46]], "N": [[2.16, 2.99, 0.76], [2.91, 8.66, 0.51], [6.32, 4.11, 8.07], [0.53, 4.11, 2.29], [5.96, 5.25, 5.84], [1.58, 8.27, 6.9], [9.26, 4.77, 7.94], [7.31, 6.83, 4.53], [6.29, 8.59, 3.14], [4.33, 6.6, 0.8], [4.68, 3.96, 4.01], [7.84, 7.67, 1.2], [7.04, 1.14, 1.28], [4.06, 9.07, 4.09], [7.95, 2.8, 2.87], [3.78, 2.4, 7.87], [4.83, 3.12, 0.47], [8.72, 8.75, 6.81], [6.19, 8.54, 7.28], [3.67, 4.47, 6.18], [4.04, 7.72, 6.25], [7.54, 6.46, 7.36], [5.53, 8.74, 0.83], [1.73, 1.2, 9.03], [9.17, 6.3, 2.95], [2.88, 5.74, 4.22], [9.24, 8.45, 4.13], [1.29, 5.24, 6.07], [5.85, 1.56, 3.62], [3.44, 0.02, 7.76], [9.34, 2.08, 0.98], [2.4, 6.91, 2.17], [5.69, 1.08, 8.73], [9.43, 7.29, 8.68], [5.21, 6.37, 8.06], [0.54, 8.38, 1.66], [3.19, 4.59, 2.02], [3.67, 2.18, 2.64], [8.49, 0.09, 9.13], [2.0, 3.72, 7.84]]}}, "density": {"method": "It's an input.", "g_per_cm3": 2.32}, "pressure": {"method": "The static pressure at that density, in r²SCAN+rVV10 by our DFT code.", "known_error": "It was within 1.5 GPa of VASP's in 19 films. It depends on the quench, and isn't a prediction of a deposited film's stress.", "gpa": 1.6}, "thermal_conductivity": {"method": "Calculated by the harmonic theory of Allen and Feldman, in r²SCAN+rVV10 without spin, by our plane-wave PAW DFT code. That relaxed the cell's atoms again at its volume, to 0.003 eV/Å, and found its force constants by perturbation theory, at 500 eV and the k-point (¼, ¼, ¼). They were interpolated to 4×4×4 wavevectors, with the long-ranged forces of the Born charges. A mode's diffusivity sums its couplings to the others by the heat flux, and we gave that sum's delta function a Gaussian's standard deviation of 2.3 meV, which is four spacings of the lower half of the modes. The modes have Bose–Einstein statistics, and the structure is frozen at every temperature. Anharmonicity, the long free paths of sound waves, any electrons' heat and a film's interfaces are left out.", "known_error": "It failed its check, and can read far too low. For 17 films of silicon nitride, silicon and carbon at room temperature, it gave a median 0.7 of the measured value, and 0.4 to 1.0 for eight in ten. It told them apart no better than one constant does. Hydrogenated silicon came out at a third of the measured value, and a bulk diamond-like carbon at under a tenth. Three carbon films read 0.8 to 1.5 at room temperature, and 0.4 to 0.9 at 100 K.", "cautions": ["Some of these results are doubtful; see the notes after them."], "at_300_k_w_per_m_k": 1.51, "along_x_y_and_z_at_300_k_w_per_m_k": [1.48, 1.58, 1.47], "by_temperature_w_per_m_k": {"100 K": 0.409, "150 K": 0.722, "200 K": 1.02, "250 K": 1.29, "300 K": 1.51, "400 K": 1.84, "500 K": 2.06, "600 K": 2.21}, "notes_on_the_results": {"cautions": ["In this cell, halving or doubling the Gaussian changes the value at 100 K by 15%."]}}, "dielectric_response": {"method": "Perturbation theory in r²SCAN+rVV10 by our DFT code, on a shifted 2×2×2 mesh, with the ions' part from the harmonic modes at Γ. One soft mode can dominate that part in a cell.", "known_error": "These weren't checked against measurements, and defect levels in a quenched cell's gap can inflate them. In 16 cells the electronic constant was a median 7% above that of a method in VASP, and the static one 11%.", "electronic_dielectric_constant": 5.28, "static_dielectric_constant": 8.55, "mean_born_charges_e": {"B": 1.49, "N": -2.24}}, "notes_on_the_results": {"remarks": ["3 of the 6 melts ended with crystallites or stacked layers, and are left out."]}, "run_times": ["r²SCAN+rVV10 relaxation, perturbation theory with a field and Allen–Feldman sums in our DFT code (100 atoms): 374 s on 16 vCPUs (AMD EPYC)."]}